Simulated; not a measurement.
{"formula": "Fe2GeO4", "space_group": "Fd-3m", "property": "relaxed structure and ground state", "method": {"name": "rVV10", "program": "VASP 6.6.1", "in_general": "The crystal is relaxed with density functional theory in VASP, a plane-wave PAW code, using rVV10, a nonlocal van der Waals functional, with spin. DFT starts from a learned potential's guess (PET-MAD or PET-OMat) where that lies near the starting structure, and from the starting structure too where the guess goes far. A few collinear magnetic orders are tried wherever a moment survives, and the relaxation keeps the starting symmetry unless such an order lowers it. All this is at 0 K, for perfectly ordered crystals, without zero-point energy, spin–orbit coupling or a Hubbard U. VASP gives the energies, forces and stresses, and our own optimiser moves the atoms and the cell, with the stress corrected for the finite cutoff.", "caveats": ["This functional's exchange is a GGA's, which makes a magnetic insulator's gap far too narrow, or closes it. In our test rev-vdW-DF2 gave NiCl₂ 1.0 eV, where HSE06 gave 4.2.", "The ground state's runs didn't search the filling of the open d or f shell, so a state of lower energy, perhaps with a gap, may have been missed."]}, "notes": ["This functional's exchange is a GGA's, which makes a magnetic insulator's gap far too narrow, or closes it. In our test rev-vdW-DF2 gave NiCl₂ 1.0 eV, where HSE06 gave 4.2."], "values": {"volume_Å3_per_atom": 10.94, "density_g_per_cm3": 5.38, "formation_energy_eV_per_atom": -1.374, "band_gap_eV": 0.0, "magnetic_order": "ferromagnetic", "net_spin_moment_μB_per_formula_unit": 8.0, "largest_atomic_spin_moment_μB": 3.4}, "structure": {"origin_choice": 2, "cell": {"a": 8.493}, "sites": [["Fe", "16c", 0, 0, 0], ["Ge", "8b", 0.375, 0.375, 0.375], ["O", "32e", 0.2512, 0.2512, 0.2512]], "relaxed_in": "rVV10", "starting_structure": "a measured one from the Crystallography Open Database", "before_relaxation": {"space_group": "Fd-3m", "origin_choice": 2, "cell": {"a": 8.413}, "sites": [["Fe", "16c", 0, 0, 0], ["Ge", "8b", 0.375, 0.375, 0.375], ["O", "32e", 0.2534, 0.2534, 0.2534]]}}, "measured": ["Measured at an unlisted temperature: a = 8.413 Å (Welch et al., Mineralogical Magazine, 2001; COD 9009520). The relaxed volume is 2.9% larger. In the measured cell, the relaxed fractional coordinates put every atom within 0.04 Å of its measured place."], "notes_on_the_results": {"notes": ["Relaxed Fe₂GeO₄: space group Fd-3m, 14 atoms in the primitive cell, 10.94 Å³ per atom, 5.38 g/cm³", "Neighbours: Fe has 6 O at 2.13 Å [FeO₆ octahedron]. Ge has 4 O at 1.82 Å [GeO₄ tetrahedron]. O has 1 Ge at 1.82 Å and 3 Fe at 2.13 Å. The shortest Fe–Fe distance is 3.00 Å, Fe–Ge 3.52 Å and Ge–Ge 3.68 Å.", "Formation energy: −1.374 eV per atom, from ferromagnetic bcc Fe (space group Im-3m), Ge (space group Fd-3m) and O₂ molecules.", "Magnetism: ferromagnetic, with a net moment of 8.00 μB per formula unit (μ₀M = 1.218 T). The moments within atomic spheres, whose radii are about 0.4 of each atom's shortest bond and so grow with it, are Fe 3.40, O 0.15 μB.", "This is the lowest state found from six collinear starts. On the structure relaxed from parallel spins, rougher runs with fewer k-points give the states these energies in meV per Fe, by the share of Fe–Fe pairs that are opposed: parallel, 0; 1/4 at 3.00 Å and half at 5.20 Å, +34; 1/3 at 3.00 Å and 2/3 at 5.20 Å, +49; 2/3 at 3.00 Å and 1/3 at 5.20 Å, +80. With each relaxed and with the full k-points, the best other state lies 32 meV per Fe higher. The list leaves out further states, from +112 up.", "The Fe ions lie on a symmetry axis with their d level partly filled, and no run started from a Jahn–Teller distortion that alternates from ion to ion. So rVV10 could have missed a gap that needs such a distortion, or an order of the orbitals or charges.", "Band gap (rVV10): none, so it is a metal. The density of states at the Fermi level, averaged over about 0.1 eV, is 0.56 per eV per atom. Its spin polarisation is 99%, in favour of the minority spin. It isn't a half-metal: the majority spin has a gap of 0.54 eV, but the Fermi level lies 0.25 eV above it."]}, "run_times": {"this_calculation": ["VASP, rVV10 single point, 7 runs (14 atoms): from 34 s (5×5×5 k-mesh, light settings) to 2.5 min (108 k-points, spin-polarised, light settings) on 16 vCPUs, summing to 9.9 min.", "VASP, rVV10 single point, 4 runs (28 atoms, spin-polarised): from 2.9 min (64 k-points, light settings) to 5.2 min (150 k-points) on 32 vCPUs, summing to 15 min.", "The learned potential PET-OMat, finite-difference Hessian to precondition DFT's relaxation, 4 runs: from 8 s (14 atoms) to 10 s (28 atoms) on 4 vCPUs (Intel Xeon), summing to 34 s.", "VASP, rVV10 relaxation, 2 runs (14 atoms, 5×5×5 k-mesh): 4.0 min (7 steps) and 7.0 min (spin-polarised, 4 steps) on 16 vCPUs (AMD EPYC).", "VASP, rVV10 relaxation, 2 runs (28 atoms, 64 k-points, spin-polarised): 38 min (7 steps) and 49 min (13 steps) on 32 vCPUs (Intel Xeon).", "VASP, rVV10 single point with band energies (14 atoms, 7×7×7 k-mesh, bands at 49 k-points, spin-polarised): 5.5 min on 16 vCPUs (Intel Xeon).", "Together these used 61 vCPU-hours."]}}